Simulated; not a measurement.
{"formula": "LaMoO4", "space_group": "C2/c", "property": "magnetic ordering temperature, exchange couplings and magnons", "method": {"name": "r²SCAN+U (U = 2.7 eV on Mo) fit to collinear orders' energies, with a classical Monte Carlo", "program": "The DFT code and UppASD 6.0.2", "known_error": "On oxides and fluorides with a U it was mostly too low, and came within a quarter of the measured ordering temperature for 7 of 9 in our first test but only 1 of 11 in a second, where it gave 0.1 to 2 times the measured one, and it was far too high for a ferromagnetic iodide."}, "notes": ["These values belong to the calculated collinear order, which may well not be the real one, and another order would have others.", "The couplings are from the energies of collinear orders, with the relaxed crystal held. 19 runs were made, in cells of up to 24 atoms. The k-meshes have 30 to 60 points.", "The model leaves out anisotropy, which can hold a collinear order against a small gain.", "The Curie–Weiss temperature is much rougher than an ordering temperature, and can have the wrong sign where couplings compete.", "A coupling's neighbours are the number of such pairs that an atom of its first site has, on average.", "With the same couplings, quantum spins S would have mean-field and Curie–Weiss temperatures (S + 1)/S times as large as these classical ones.", "With a U the couplings and magnons may still be too strong. Classical spins order too low, which can hide that in the temperature.", "The remaining notes are on the crystal's structure and ground state.", "The gap in r²SCAN+U may be too narrow, but a U on Mo or W can also open a gap in a crystal that is really a metal.", "r²SCAN+U can choose the wrong magnetic order, or give one to a crystal that really has none.", "A U can give moments to a compound with one d electron that really has none, as it does the metal SrVO₃, and VO₂, whose ions really pair."], "caution": "Some of these results are doubtful; see the notes after them.", "structure": {"cell": {"a": 7.212, "b": 11.55, "c": 5.153, "beta": 129.7}, "sites": [["La", "4e", 0, 0.1333, 0.25], ["Mo", "4e", 0, 0.5966, 0.25], ["O", "8f", 0.1382, 0.2985, 0.6447], ["O", "8f", 0.2297, 0.4655, 0.187]], "relaxed_in": "r²SCAN+U (U = 2.7 eV on Mo)", "starting_structure": "a calculated one from the Alexandria database"}, "values": {"neel_temperature_K": null, "mean_field_temperature_K": null, "curie_weiss_temperature_K": -7.9, "model_keeps_the_order": false, "magnon_bandwidth_meV": null, "mean_spins_with_what_they_induce_μB": {"Mo": 1.0}, "chief_couplings": [{"pair": "Mo–Mo", "distance_Å": 3.41, "neighbours": 2, "spins": "half opposed", "J_meV": -0.01}, {"pair": "Mo–Mo", "distance_Å": 4.51, "neighbours": 2, "spins": "parallel", "J_meV": 0.07}, {"pair": "Mo–Mo", "distance_Å": 5.15, "neighbours": 2, "spins": "opposed", "J_meV": -0.45}, {"pair": "Mo–Mo", "distance_Å": 5.58, "neighbours": 2, "spins": "parallel", "J_meV": -0.04}, {"pair": "Mo–Mo", "distance_Å": 6.32, "neighbours": 2, "spins": "half opposed", "J_meV": 0.15}, {"pair": "Mo–Mo", "distance_Å": 6.64, "neighbours": 2, "spins": "opposed", "J_meV": -0.57}, {"pair": "Mo–Mo", "distance_Å": 6.81, "neighbours": 4, "spins": "half opposed", "J_meV": 0.01}, {"pair": "Mo–Mo", "distance_Å": 7.01, "neighbours": 4, "spins": "half opposed", "J_meV": 0.01}, {"pair": "Mo–Mo", "distance_Å": 7.21, "neighbours": 2, "spins": "opposed", "J_meV": -0.2}]}, "ground_state": {"method": "r²SCAN+U", "program": "dft", "energy_above_hull_meV_per_atom": 10, "magnetic_order": "antiferromagnetic"}, "notes_on_the_results": {"notes": ["They are fitted to E = −Σ J e·e over pairs of unit vectors, so a positive J favours parallel spins. There are 9 couplings, out to 7.2 Å, which take in those of longer bonds. The fit has no separate term for 2 bonds within that reach. The fit misses the energies by 0.00 meV per spin, where those energies span 2.6 meV per spin.", "All of one atom's couplings add up to: Mo +2.49 meV. In such a sum each counts as positive where it favours this order. In the model, parallel spins lie 2.3 meV per spin above this order, with the structure held.", "Cooled in UppASD, the model ends in a spiral or canted state, 0.05 meV per spin below this order. That gain is 3.8% of the cooled state's energy. In that state the Mo–Mo pairs at 6.32 Å that are opposed in this order have a mean cosine of +0.64, and the Mo–Mo pairs at 6.32 Å that are parallel in this order have a mean cosine of +0.54.", "In a classical Monte Carlo (UppASD) the cooled state orders at 6.0 K, against 9.9 K in mean field. Since that state isn't the collinear order that was calculated, neither of its temperatures is given as a value.", "The remaining notes are on the crystal's structure and ground state.", "Learned potentials relaxed some other structures of this formula and put them higher, and DFT didn't calculate them, so one may still be lower.", "A U works against bonds between atoms of Mo or W, and favours moments in their place: in our tests with r²SCAN, it removed the pairs of MoO₂'s measured structure, and took the real La₂Mo₂O₇ from 9 to 67 meV per atom above the hull. Here such atoms have moments and lie near enough to bond, so those moments, the structure and any gap may be false, and the crystal may seem more stable than it is."]}, "run_times": {"this_property": ["r²SCAN+U single point, 9 runs (24 atoms, spin-polarised): from 18 s to 41 s (both of those: 30 k-points) on 16 vCPUs, summing to 4.3 min.", "r²SCAN+U single point, 10 runs (spin-polarised): from 42 s (12 atoms, 60 k-points) to 2.8 min (24 atoms, 32 k-points) on 4 vCPUs, summing to 13 min.", "UppASD, classical Heisenberg Monte Carlo temperature scan with the model's ground state (4 spins and 44 couplings per cell, supercells of some thousands of spins): 83 s on 16 vCPUs (AMD EPYC).", "Together these used 2.4 vCPU-hours."]}}